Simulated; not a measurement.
{"material": "amorphous As₂₀Sb₁₁Te₆₉", "family": "selector and phase-change alloys", "design": {"base": "Te", "second": "Sb", "second_percent": 11, "third": "As", "third_percent": 20, "fourth": null, "fourth_percent": 0}, "nominal_atomic_percent": {"As": 20.0, "Sb": 11.0, "Te": 69.0}, "method": "One cell of this glass, which learned potentials quenched from the melt and DFT then relaxed. One cell's values scatter about the glass's. The melts were cooled under a load, which was chosen to bring six trial glasses near their measured densities. So fast a quench leaves more disorder than a real glass has, and the composition may really crystallise or unmix. VASP then calculated the cells in r²SCAN+rVV10 at one k-point, without spin. A cell counts as relaxed if no force is over 0.15 eV/Å. A learned potential proposes how the ions follow a strain or a field, and directions in which it slides are pinned. That can leave one cell's modulus a fifth too high. The moduli are Voigt's averages, an upper bound. Neighbours are counted within 0.4 Å of the sum of their covalent radii but not across four-membered rings, and their means are over the atoms. The mean bond length averages each kind of bond's median. The formation energy is from the elements' crystals and molecules, whose runs had their own cutoff and k-meshes, with no correction. The electrons' responses are plain r²SCAN's. The spectrum is of independent electrons on a finer mesh, with the empty bands raised by HSE06's shift. Tauc's line is fitted where α is 100,000 to 400,000 per cm. The index is at 1550 nm, from that spectrum alone. The index leaves out the defects' absorption, below the Tauc gap or under 0.25 eV in r²SCAN. A nearly gapless cell's index can be a fifth from the others'.", "check_against_measurements": {"summary": "Against measurements on chalcogenide films and glasses, this method's mean error, and its root-mean-square error in a change, were: density 3% low and 4% (32 cases, and 1 with no value); Young's modulus 14% low and 20% (32 cases); index 7% high and 11% (18 cases); dielectric constant κ 4% high and 24% (8 cases, and 2 with no value); Tauc gap 22% low and 29% (27 cases). Over amorphous materials of all sorts, they were 1% high and 2% for 50 bond lengths, and 1% high and 13% for 53 coordination numbers. Between like materials the Tauc gap did no better than predicting no change. There were too few cases to judge dielectric constant κ. No formation energy or thermal conductivity was compared.", "properties": {"density": {"bar": "met", "least_change_taken_as_resolved": "10%"}, "Young's modulus": {"bar": "missed, with an error in a change of 20%, against a bar of 13% and 44% for predicting no change", "least_change_taken_as_resolved": "22%"}, "refractive index": {"bar": "missed, with an error in a change of 11%, against a bar of 3.5% and 22% for predicting no change", "least_change_taken_as_resolved": "13%"}, "mean bond length": {"bar": "missed, with an error in a change of 2.7% among films, against a bar of 2% and 22% for predicting no change", "least_change_taken_as_resolved": "4%"}, "mean coordination number": {"bar": "missed, with an error in a change of 13% (15% among films), against a bar of 10% and 69% for predicting no change", "least_change_taken_as_resolved": "17%"}}, "failed": {"Tauc gap, between like materials": "an error in a change of 29%, against a bar of 9% and 24% for predicting no change"}}, "atoms_in_the_cell": {"As": 19, "Sb": 11, "Te": 67}, "density_g_per_cm3": 5.645, "youngs_modulus_gpa": 18.313, "mean_coordination": 2.474, "mean_bond_length_angstrom": 2.793, "formation_energy_ev_per_atom": 0.087, "bulk_modulus_gpa": 16.803, "shear_modulus_gpa": 6.945, "failures": [], "structure_from_the_learned_potential": {"cubic_cell_side_angstrom": 14.65, "positions_angstrom": {"As": [[11.106, 13.734, 3.283], [7.207, 11.958, 5.675], [3.849, 3.504, 10.695], [7.154, 0.532, 7.479], [8.79, 13.494, 6.742], [2.691, 4.22, 3.415], [13.884, 9.419, 10.337], [14.158, 11.748, 2.656], [9.486, 14.375, 10.703], [1.847, 11.414, 5.322], [4.809, 4.403, 2.198], [6.081, 2.435, 2.995], [8.798, 10.539, 2.951], [13.551, 12.407, 6.28], [0.396, 13.234, 4.462], [2.771, 1.271, 10.396], [10.366, 12.737, 0.285], [8.268, 12.521, 1.594], [13.455, 1.885, 11.568]], "Sb": [[10.321, 5.276, 5.775], [3.247, 9.945, 1.865], [10.184, 8.586, 8.763], [6.25, 5.994, 8.223], [3.741, 3.066, 0.148], [14.148, 3.754, 4.9], [13.481, 6.601, 7.848], [2.901, 0.056, 2.716], [12.339, 2.128, 14.16], [0.244, 13.271, 12.831], [2.535, 5.166, 7.384]], "Te": [[4.357, 6.193, 5.244], [11.493, 11.187, 8.945], [8.164, 9.635, 6.47], [1.269, 2.441, 2.016], [8.809, 11.652, 13.014], [12.124, 7.422, 10.522], [9.834, 3.399, 12.594], [0.797, 5.002, 10.042], [12.554, 3.709, 7.243], [4.845, 3.285, 8.286], [8.13, 9.05, 10.917], [11.066, 9.614, 1.995], [4.038, 11.955, 3.892], [12.576, 14.62, 7.243], [0.55, 2.225, 9.137], [2.41, 5.953, 14.214], [1.649, 6.357, 2.221], [0.516, 9.595, 3.786], [8.228, 3.611, 0.78], [8.867, 12.264, 9.148], [3.803, 8.442, 13.909], [6.043, 4.405, 13.6], [12.897, 13.996, 10.964], [9.253, 6.428, 0.402], [4.86, 6.847, 10.513], [10.93, 2.92, 2.12], [11.587, 3.318, 10.41], [1.435, 11.978, 10.022], [13.142, 10.688, 12.959], [6.566, 7.541, 0.04], [4.042, 12.889, 13.058], [4.911, 12.355, 6.923], [2.66, 8.229, 8.715], [5.826, 13.646, 9.229], [1.788, 13.514, 7.784], [9.341, 2.405, 5.389], [7.36, 13.986, 12.249], [8.56, 14.371, 3.51], [14.341, 4.316, 13.579], [7.941, 6.225, 4.32], [4.469, 1.279, 4.757], [0.139, 9.244, 7.639], [4.152, 8.785, 6.143], [5.04, 0.485, 0.849], [14.366, 8.874, 0.016], [6.932, 3.833, 5.272], [13.871, 14.556, 0.59], [1.73, 2.446, 6.468], [9.767, 0.55, 14.466], [12.167, 1.05, 4.731], [5.317, 11.152, 0.215], [11.845, 5.309, 3.332], [1.168, 7.836, 11.263], [8.963, 1.627, 9.009], [6.258, 2.654, 11.45], [8.969, 6.097, 12.006], [11.359, 11.663, 4.897], [1.719, 1.249, 12.771], [10.324, 8.965, 14.072], [11.62, 7.94, 6.075], [12.779, 6.539, 14.203], [3.905, 11.076, 10.902], [6.617, 9.014, 2.429], [8.922, 5.495, 9.028], [0.527, 6.337, 5.463], [1.525, 12.016, 0.912], [6.439, 9.001, 8.635]]}}, "structure_relaxed_by_dft": {"cubic_cell_side_angstrom": 14.929, "positions_angstrom": {"As": [[11.321, 14.187, 3.231], [7.458, 12.262, 5.63], [3.951, 3.544, 10.909], [7.363, 0.557, 7.556], [9.036, 13.825, 6.735], [2.644, 4.169, 3.554], [14.153, 9.61, 10.559], [14.559, 11.875, 2.712], [9.806, 14.525, 10.631], [1.899, 11.689, 5.508], [4.786, 4.539, 2.39], [6.092, 2.555, 3.114], [8.996, 10.891, 2.87], [13.772, 12.588, 6.196], [0.448, 13.459, 4.505], [2.711, 1.359, 10.696], [10.43, 12.975, 0.161], [8.342, 12.831, 1.46], [13.823, 1.793, 11.883]], "Sb": [[10.382, 5.372, 5.91], [3.413, 10.042, 1.926], [10.347, 8.843, 8.9], [6.279, 5.956, 8.289], [3.871, 3.282, 0.193], [14.438, 3.85, 5.212], [13.629, 6.729, 8.066], [3.042, 0.094, 2.672], [12.65, 2.155, 14.343], [0.346, 13.467, 13.181], [2.496, 5.284, 7.698]], "Te": [[4.379, 6.295, 5.493], [11.646, 11.391, 8.946], [8.244, 9.859, 6.481], [1.36, 2.405, 2.011], [9.177, 11.419, 13.259], [12.25, 7.739, 10.782], [10.066, 3.467, 12.662], [0.679, 5.197, 10.235], [12.686, 3.847, 7.393], [4.968, 3.326, 8.514], [8.223, 9.255, 10.905], [11.207, 9.984, 1.767], [4.133, 12.153, 4.12], [12.856, 14.758, 7.301], [0.504, 2.315, 9.383], [2.306, 6.063, 14.661], [1.587, 6.303, 2.418], [0.589, 9.759, 3.915], [8.713, 3.711, 0.99], [9.006, 12.495, 9.051], [3.858, 8.439, 14.408], [6.202, 4.545, 13.978], [13.237, 14.146, 11.371], [9.426, 6.425, 0.344], [4.984, 7.026, 10.562], [11.353, 3.276, 2.133], [11.871, 3.142, 10.574], [1.654, 12.162, 10.112], [13.413, 11.176, 13.289], [6.84, 7.625, 0.366], [4.352, 13.064, 13.337], [5.16, 12.642, 6.911], [2.626, 8.251, 8.911], [6.073, 13.994, 9.36], [2.049, 13.748, 7.893], [9.398, 2.444, 5.441], [7.669, 14.246, 12.135], [8.738, 14.691, 3.368], [14.318, 4.479, 13.925], [7.946, 6.299, 4.495], [4.457, 1.352, 4.81], [0.061, 9.384, 7.934], [4.027, 8.885, 6.368], [5.212, 0.671, 0.9], [14.598, 9.222, 0.074], [6.965, 3.882, 5.479], [14.118, 14.875, 0.549], [1.727, 2.492, 6.757], [9.448, 0.315, 14.152], [12.263, 1.131, 4.908], [5.456, 11.298, 0.221], [12.064, 5.558, 3.604], [1.051, 8.002, 11.591], [9.21, 1.625, 9.092], [6.14, 2.575, 12.01], [9.102, 6.057, 11.935], [11.62, 12.019, 4.728], [1.722, 1.472, 13.097], [10.643, 9.114, 14.097], [11.783, 7.998, 6.185], [13.102, 6.844, 0.096], [4.098, 11.337, 11.098], [7.056, 9.109, 2.75], [9.024, 5.593, 9.131], [0.531, 6.462, 5.811], [1.651, 12.083, 0.966], [6.466, 9.151, 8.61]]}}, "run_times": ["melt and quench on a learned NEP in LAMMPS, and an anneal on PET-MAD-S 1.6, 6 runs (97 to 103 atoms): 638 to 1,300 s each on 4 vCPUs (AMD EPYC, Intel Xeon).", "r²SCAN+rVV10 relaxation in VASP, 6 runs (97 to 103 atoms): 1,471 to 3,612 s each on 16 vCPUs (AMD EPYC, Intel Xeon).", "a step, with no result, 4 runs: 91 to 5,357 s each on 16 vCPUs (AMD EPYC, Intel Xeon).", "r²SCAN+rVV10 elastic constants in VASP, 6 runs (97 to 103 atoms): 1,105 to 2,455 s each on 16 vCPUs (AMD EPYC, Intel Xeon).", "HSE06 levels in VASP, 4 runs (97 to 103 atoms): 236 to 299 s each on 16 vCPUs (AMD EPYC, Intel Xeon).", "r²SCAN optical spectrum in VASP, 4 runs (97 to 103 atoms): 757 to 1,193 s each on 16 vCPUs (AMD EPYC)."]}